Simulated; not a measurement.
{"formula": "Ag3SbO4", "space_group": "P4_122", "property": "surface energy and band edges", "of": {"face": "(1 0 0)", "termination": "half a plane of Ag, with 2 O at 0.62 Å beneath it as cut"}, "method": {"name": "r²SCAN on a slab", "program": "dft"}, "notes": ["The cut leaves half of one plane on each side, and a face that ends in a whole plane can have very different values.", "The slab is bare and stoichiometric. A learned potential (PET-OMat) chose its cut and starting positions, from which r²SCAN relaxed it, with its middle held.", "The values leave out spin–orbit coupling.", "The remaining notes are on the crystal's structure and ground state.", "r²SCAN puts Cu's and Ag's filled d levels too high, so such a compound's gap is typically 0.8 to 1.5 eV too narrow, and can close."], "caution": "Some of these results are doubtful; see the notes after them.", "values": {"surface_energy_J_per_m2": null, "ionisation_energy_eV": null, "electron_affinity_eV": null}, "structure": {"cell": {"a": 7.15, "c": 8.735}, "sites": [["Ag", "4a", 0, 0.1804, 0], ["Ag", "4a", 0, 0.7374, 0], ["Ag", "4b", 0.5, 0.7992, 0], ["Sb", "4b", 0.5, 0.2791, 0], ["O", "8d", 0.0866, 0.3047, 0.7337], ["O", "8d", 0.3042, 0.4842, 0.9799]], "relaxed_in": "r²SCAN", "starting_structure": "a calculated one from the Materials Project", "slab": {"atoms": 96, "thickness_A": 21.4, "surface_cell": {"a": 7.15, "b": 8.73, "gamma": 90.0}}}, "ground_state": {"method": "r²SCAN", "program": "dft", "energy_above_hull_meV_per_atom": 6, "magnetic_order": "none"}, "notes_on_the_results": {"notes": ["More than 3.5 Å below the face, neighbouring atoms move 0.6 Å against each other as the slab relaxes, so it may no longer be a piece of this crystal. So its figures are unreliable, and none is given as a value.", "The cut breaks 16.0 Ag–Ag (2.85 to 3.17 Å) and 16.0 Ag–O (2.15 to 2.57 Å) bonds per nm², besides 3.2 Ag–O (2.84 Å) contacts, for the two new faces together."], "on_the_method": {"known_error": "None applies, since it gives no value."}}, "run_times": {"this_property": ["The learned potential PET-OMat, first guess at the structure, which DFT may not use (32 atoms): 12 s on 4 vCPUs (AMD EPYC).", "The learned potential PET-OMat, screening and relaxations of candidate slabs, 4 runs: from 3.4 min (at most 128 atoms, 1 face) to 31 min (at most 128 atoms, 11 faces) on 16 vCPUs (AMD EPYC), summing to 53 min.", "r²SCAN relaxation in a fixed cell, 10 runs (cell with vacuum): from 66 s (64 atoms, 16 k-points, 7 steps) to 5.9 min (96 atoms, 30 k-points, 9 steps) on 16 vCPUs, summing to 26 min.", "r²SCAN single point, 13 runs: from 26 s (64 atoms, 9 k-points, cell with vacuum) to 5.2 min (96 atoms, 56 k-points, cell with vacuum) on 16 vCPUs, summing to 26 min.", "r²SCAN single point, 3 runs (32 atoms): from 57 s (4×4×4 k-mesh) to 2.1 min (84 k-points) on 4 vCPUs (AMD EPYC), summing to 4.5 min.", "r²SCAN single point with band energies, 3 runs (cell with vacuum): from 2.4 min (128 atoms, 12 k-points, bands at 14 k-points) to 10 min (96 atoms, 56 k-points, bands at 16 k-points) on 16 vCPUs, summing to 15 min.", "r²SCAN single point with band energies, 2 runs (32 atoms, bands at 1 k-point): 33 s (32 k-points) and 40 s (54 k-points) on 4 vCPUs (AMD EPYC).", "HSE06 single point (32 atoms, 32 k-points): 69 s on 16 vCPUs (AMD EPYC).", "HSE06 single point, 2 runs (cell with vacuum): 43 min (96 atoms, 4 k-points) and 47 min (64 atoms, 9 k-points) on 32 vCPUs.", "Together these used 81 vCPU-hours.", "These runs were for 4 cuts of its faces together."]}}